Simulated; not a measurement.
{"formula": "Fe2Ni8Cu", "space_group": "C2/m", "property": "plasma frequency and Fermi velocity", "method": {"name": "r²SCAN", "program": "The DFT code and BoltzTraP2 26.3.1", "known_error": "In our tests on 28 metals, its plasma frequencies missed the measured ones by 13% in the median and were mostly too high, most of all in the magnets Fe and FeSn, at 1.7 and 2.6 times the measured."}, "notes": ["BoltzTraP2 interpolated the bands from 11456 irreducible k-points. The sums over the Fermi surface are at 300 K, without spin–orbit coupling. The plasma frequency is Drude's, unscreened. All electrons are taken to have one mean free path λ, which isn't calculated. Correlations that make electrons heavier are left out.", "These are the figures of the magnetic order that is given, and can change much with that order.", "The remaining notes are on the crystal's structure and ground state.", "r²SCAN puts the magnetic metals Cr, Fe and Co too low in energy beside many of their compounds, so one that has been made can seem unstable, most of all where that element is among its competing phases.", "r²SCAN can give a metal moments that are too large, or that the real one lacks, and can choose the wrong order."], "structure": {"cell": {"a": 12.669, "b": 3.53, "c": 5.504, "beta": 104.67}, "sites": [["Fe", "4i", 0.3609, 0, 0.8145], ["Ni", "4i", 0.0895, 0, 0.4558], ["Ni", "4i", 0.1818, 0, 0.9046], ["Ni", "4i", 0.2715, 0, 0.3635], ["Ni", "4i", 0.4537, 0, 0.2715], ["Cu", "2a", 0, 0, 0]], "relaxed_in": "r²SCAN", "starting_structure": "a calculated one from the Alexandria database"}, "values": {"plasma_frequency_eV": 5.52, "rms_fermi_velocity_1e5_m_per_s": 3.85, "resistivity_times_mean_free_path_1e-16_ohm_m2": 9.92, "lowest_plasma_frequency_eV": 5.36, "highest_plasma_frequency_eV": 5.61, "resistivity_times_mean_free_path_along_best_axis_1e-16_ohm_m2": 8.95, "resistivity_times_mean_free_path_along_worst_axis_1e-16_ohm_m2": 10.7, "spin_polarisation_of_current_percent": 80}, "ground_state": {"method": "r²SCAN", "program": "dft", "energy_above_hull_meV_per_atom": 55, "magnetic_order": "ferromagnetic"}, "notes_on_the_results": {"notes": ["The plasma frequency is 5.61 eV at 10° from a, 5.58 along b and 5.36 at 10° from the normal to the ab plane, with a root mean square of 5.52.", "The resistivity times λ is 8.95 × 10⁻¹⁶ Ω m² along b, 10.3 at 32° from [101] and 10.7 at 12° from [10−1], with a harmonic mean of 9.92.", "The mean plasma frequency is 5.23 eV for the majority spin and 1.76 eV for the minority spin, which add in squares. In these sums the two spins have 0.15 and 0.70 states per eV and atom, with root-mean-square velocities of 8.83 and 1.35 × 10⁵ m/s. With one relaxation time, the current's spin polarisation is 80%, in favour of the majority spin."]}, "run_times": {"this_property": ["r²SCAN single point with band energies, 57 runs (11 atoms, 800 k-points, spin-polarised): from 36 s (bands at 241 k-points) to 1.7 min (bands at 320 k-points) on 16 vCPUs, summing to 48 min.", "BoltzTraP2, band interpolation and Boltzmann transport, 3 runs (11 atoms, 19 bands): from 32 s (176 irreducible k-points) to 40 s (1,318 irreducible k-points) on 4 vCPUs (AMD EPYC), summing to 1.9 min.", "BoltzTraP2, band interpolation and Boltzmann transport, 2 runs (11 atoms, 19 bands): 63 s (3,958 irreducible k-points) and 7.8 min (11,456 irreducible k-points) on 32 vCPUs (AMD EPYC).", "Together these used 18 vCPU-hours."]}}